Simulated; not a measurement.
{"formula": "Ta2Ni3S8", "space_group": "Pbam", "property": "point defect", "of": {"defect": "W on Ta's site"}, "method": {"name": "DD-RSH-CAM supercell at one k-point, with the atoms held where r²SCAN left them after a search in PBEsol, and corrected for its size", "program": "VASP 6.6.1, with our DFT code for the band gap and the permittivities, and pydefect 0.10.1 for the correction", "known_error": "Seventeen donors' levels were 0.19 eV from measured ones on average, but the six deeper than 0.1 eV were 0.4 off and the worst 1.7."}, "notes": ["Charges from +1 to −1 were calculated, in a supercell of 78 atoms whose images lie 10.0 Å apart. There, at one mean-value k-point, away from Γ, VASP relaxed ten defect structures with PBEsol, and then, with r²SCAN, the best at each charge that the defect held. A relaxation stops, often at its first step in the second functional, once it is predicted to gain under 4 meV more in the first or 8 meV in the second, and that gain is counted. One that runs out of steps may have up to 50 meV left. The size correction (after Kumagai and Oba) uses a static permittivity of 12.1 to 17.7 by axis.", "Only the nearest neighbours are listed, so longer bonds may be left out.", "Spin–orbit coupling is left out, though it is strong in the 5d shell of W, so any level or spin that involves that shell is less sure."], "caution": "Some of these results are doubtful; see the notes after them.", "values": {"host_band_gap_eV": 0.9, "stable_charges": null, "transition_levels": null}, "structure": {"cell": {"a": 10.36, "b": 14.264, "c": 3.327}, "sites": [["Ni", "2a", 0, 0, 0], ["Ni", "4g", 0.1484, 0.2681, 0], ["Ta", "4h", 0.1888, 0.8742, 0.5], ["S", "4g", 0.015, 0.8455, 0], ["S", "4g", 0.2122, -0.0002, 0], ["S", "4h", 0.0788, 0.3604, 0.5], ["S", "4h", 0.2321, 0.7086, 0.5]], "relaxed_in": "r²SCAN", "starting_structure": "a measured one from the Crystallography Open Database"}, "ground_state": {"method": "r²SCAN", "program": "our DFT code", "energy_above_hull_meV_per_atom": 0, "magnetic_order": "none"}, "notes_on_the_results": {"notes": ["VASP then ran DD-RSH-CAM on three of the defect's structures and on the perfect cell, with the atoms held. Those are the states that were stable in r²SCAN or might become so, with any other spin that lay lowest in PBEsol but that neither of the two could hold, and the hybrid hasn't tested any other charge. The valence-band top is the perfect cell's highest level, moved by r²SCAN's step from its k-point to the true top, and the gap of 0.9 eV is DD-RSH-CAM's by our DFT code. These values leave out spin–orbit coupling, which hardly changes the ground state's gap. DD-RSH-CAM's share of exact exchange falls from 100% at short range to 8% at long range, which is the inverse of the crystal's electronic permittivity, and is half way between at 0.4 Å. Where a band edge is made of d levels whose shell isn't full, DD-RSH-CAM's gap can be far too wide: by 1 to 3 eV in the monoxides from MnO to NiO (Liu et al., 2020, J. Phys.: Condens. Matter 32, 015502). In our tests it is 0.7 eV too wide in TiO₂, whose shell is empty, and in LiCoO₂, whose cobalt has no moment, it is 6.5 eV where HSE06 gives 4.2.", "The defect seems to be neutral at every Fermi level, with no level found in the gap. No positive state was found to be stable in the gap. No negative state was found to be stable in the gap.", "Counting from the valence-band top, the study from r²SCAN's energies, in HSE06's gap of 1.1 eV, has (+1/0) at 0.97 eV. That puts (+1/0) 0.11 eV below HSE06's conduction-band bottom.", "At a charge of 0, with one unpaired electron and 55% of the atoms' spin on six Ni, it has 6 S at 2.37 to 2.43 Å and 2 Ni at 2.83 Å, where Ta had 6 S at 2.41 to 2.49 Å and 2 Ni at 2.81 Å.", "At a charge of 0, DD-RSH-CAM leaves a force of 1.2 eV/Å, net of any in the perfect cell, on an atom, so that state might gain up to some tenths of an eV by relaxing.", "Where W has a partly filled d or f shell, its levels are less sure, since its structures and spins come from semilocal functionals, and a hybrid too can misplace such a shell. At a charge of 0 the host's own atoms have taken moments in the hybrid, which the runs without spin lack. That can make it far too stable, so these levels and energies can't be trusted. This method has missed carriers that trap themselves on low-spin Co in its oxides, so it may miss one on Ni here, and a level near a band edge may in truth be deeper. At a charge of −1 the extra electrons spread widely from each of the search's usual starting structures that settled in PBEsol, whose conduction band lies too low. So four distorted starting structures were relaxed again at a k-point where that band lies 0.37 eV higher. None gave a settled structure with those electrons localised in the gap. A DX centre isn't ruled out.", "The remaining notes are on the crystal's structure and ground state.", "At its size, the gap in r²SCAN is typically 20 to 40% too narrow, by our tests, and can be under half the real one."]}, "run_times": {"this_property": ["Our DFT code, r²SCAN DFPT permittivity and Born charges with their ground state (26 atoms, 60 k-points, 144-point k-mesh for the density and further k-points of its own for the field's response): 4.7 min on 16 vCPUs (AMD EPYC).", "Our DFT code, RPA@r²SCAN dielectric matrix at one q-point with its ground state (26 atoms, 3 k-points, 2,051 empty bands, 150 eV screening cutoff): 2.3 min on 16 vCPUs (AMD EPYC).", "Our DFT code, DD-RSH-CAM single point, 2 runs (26 atoms, 32 k-points): 4.1 to 4.2 min each on 32 vCPUs (AMD EPYC).", "Our DFT code, DD-RSH-CAM's screened stand-in single point with band energies (26 atoms, 32 k-points, bands at 6 k-points): 6.5 min on 32 vCPUs (AMD EPYC).", "Our DFT code, HSE06 single point with band energies (26 atoms, 32 k-points, bands at 6 k-points): 5.5 min on 32 vCPUs (AMD EPYC).", "Our DFT code, HSE06 single point (26 atoms, 32 k-points): 3.2 min on 32 vCPUs (AMD EPYC).", "Our DFT code, r²SCAN single point with band energies (26 atoms, 40 k-points, bands at 4 k-points): 34 s on 4 vCPUs (AMD EPYC).", "Our DFT code, r²SCAN DFPT Γ-point phonons, permittivity and Born charges with their ground state (26 atoms, 60 k-points, 144-point k-mesh for the density and further k-points of its own for the field's response): 17 s on one H100 GPU.", "pydefect, finite-size charge corrections, 13 runs: 2 to 3 s each on 4 vCPUs (AMD EPYC), summing to 36 s.", "Its runs, timed or not, include those on the perfect crystal, and the semilocal search for the defect's structures."]}}